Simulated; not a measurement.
{"formula": "PbHg2F8", "space_group": "I-42m", "property": "refractive index and optical absorption", "method": {"name": "r²SCAN by independent particles, moved to HSE06's gap, without excitons, local fields, phonons or spin–orbit coupling", "program": "dft", "known_error": "In our tests on 54 crystals with direct gaps over 1.2 eV, it missed the refractive index measured below the gap by 3% on average, while Abbe numbers were about a quarter too high, and absorption near the edge was often only half the measured."}, "notes": ["If p, d or f levels of Pb and Hg form a band edge, spin–orbit coupling mixes them, which can brighten a weak or forbidden transition, though not one that parity forbids.", "The onsets share the error of HSE06's gap. In our tests on 150 semiconductors to which it gave 1 to 4 eV, HSE06 missed the measured gap by 0.3 eV on average, and was up to about 1 eV too narrow in ionic ones.", "The remaining notes are on the crystal's structure and ground state.", "With spin–orbit coupling a gap in r²SCAN is usually too narrow, so it needn't be nearer the real one than the gap without."], "caution": "Some of these results are doubtful; see the notes after them.", "values": {"refractive_index_at_long_wavelengths": 1.8, "electronic_permittivity": 3.23, "refractive_index_at_589_nm": 1.87, "refractive_index_at_589_nm_by_polarisation": {"across c": 1.87, "along c": 1.88}, "birefringence_at_long_wavelengths": 0.001, "birefringence_at_589_nm": 0.004, "abbe_number": null, "onset_of_direct_absorption_at_1_per_μm_eV": 2.82, "onset_above_band_gap_eV": 0.88, "onset_of_direct_absorption_at_10_per_μm_eV": 3.62, "direct_absorption_at_589_nm_per_μm": 0, "efficiency_of_an_ideal_solar_cell_0.5_μm_thick_by_direct_absorption_percent": 4.4}, "structure": {"cell": {"a": 5.299, "c": 11.413}, "sites": [["Pb", "2a", 0, 0, 0], ["Hg", "4e", 0, 0, 0.326], ["F", "8i", 0.1788, 0.1788, 0.1642], ["F", "8i", 0.2333, 0.2333, 0.4468]], "relaxed_in": "r²SCAN", "starting_structure": "a calculated one, made by putting other elements into a structure from the Materials Project or the Crystallography Open Database and relaxing it with the learned potential PET-OMat"}, "ground_state": {"method": "r²SCAN", "program": "dft", "energy_above_hull_meV_per_atom": 17, "magnetic_order": "none"}, "notes_on_the_results": {"notes": ["Every transition is moved up by 1.25 eV, which makes the least direct gap 2.51 eV, as in HSE06. The band gap in HSE06 is 1.94 eV, and without phonons nothing is absorbed between the two.", "The transition across r²SCAN's least direct gap, at Γ, is forbidden or nearly so: its Kane energy 2|p|²/m is under 0.01 eV. The first transition at that point whose mean Kane energy is 1 eV or more lies 1.08 eV higher.", "Direct absorption that is under 1 per μm, but can still matter in a thick piece, begins at the least direct gap of 2.51 eV.", "The polarisations' onsets lie close together: their spread, from where one reaches 1 per μm to where all do, is 0.02 eV.", "Up to 10 eV, the mean ε₂, smoothed by 0.1 eV, has peaks of 2.5 at 4.5 eV, 2.1 at 5.3 eV and 2.1 at 7.8 eV.", "The mean index rises by 0.0792 from 656 to 486 nm, for an Abbe number of 11.0, which doesn't count, since the crystal absorbs at or near those wavelengths.", "Sunlight (AM1.5G) offers 15.9 mA/cm² above the band gap of 1.94 eV, of which a film 500 nm thick on a mirror, with no reflection at its front, absorbs 3.0 by direct transitions. With only the radiative loss of a perfect absorber with that gap, a film's efficiency would be 4.4%. With so indirect a gap a real film also absorbs with a phonon's help, as silicon does, and could be far more efficient.", "Spin–orbit coupling, which is left out, narrows the least direct gap by 0.17 eV, and may move the onsets by as much.", "The remaining notes are on the crystal's structure and ground state.", "At its size, the gap in r²SCAN is typically 20 to 40% too narrow, by our tests, and can be under half the real one."]}, "run_times": {"this_property": ["HSE06 single point with band energies (11 atoms, 5×5×5 k-mesh, bands at 5 k-points): 43 s on 16 vCPUs (Intel Xeon).", "r²SCAN single point with independent-particle optics (11 atoms, 200 k-points, 100-point k-mesh for the optics, 90 bands, k·p interpolation between the k-points): 52 s on 4 vCPUs (Intel Xeon).", "r²SCAN single point with independent-particle optics (11 atoms, 200 k-points, 1 k-point for the optics, 15 empty bands): 22 s on 4 vCPUs (Intel Xeon).", "Together these used 16 vCPU-minutes."]}}